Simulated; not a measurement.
{"formula": "CuTaO3F", "space_group": "P-1", "property": "orbital make-up of the electronic states", "method": {"name": "r²SCAN+U (U = 3 eV on Cu), with Löwdin's projections of the states", "program": "our DFT code", "known_error": "In our tests on eleven compounds of Cr to Ni, VASP's U, which acts on other orbitals than our DFT code's, gave the d states 1 to 9 points more of the valence edge, in one made the lowest empty state another band's, and moved the d states' centre up by up to 0.4 eV and the anion's p down by up to 0.6 in the five where those were compared, while another choice of orbitals often changes a share by 10 to 60% of itself."}, "notes": ["Our DFT code projects the states on free atoms' orbitals, made orthogonal by Löwdin's method, and our own script averages over energy, so counts and shares are approximate.", "A shell's centre is the mean energy of the middle 80% of its filled states, over all its element's atoms, and its marks are the means around their 10% and 90% points. Its count includes its share of the bonds, so a formally empty shell has one too.", "What a shell has below the lowest energy that is counted, as in the 2s bands of N, O and F, is left out, so its count can be short.", "Energies are from the valence-band top, and states are counted down to −12 eV. A shell may have gaps between its marks, so its centre is a mean and needn't be a level. Weight in a distant band can pull a mark far out, and the centre too.", "The U lowers the filled states of the shell that it acts on and raises the empty ones, so these figures depend on its size.", "The shares of the highest filled and the lowest empty state are means over any states that are degenerate with them. Those within 0.3 eV can differ, since a flatter band nearby can outweigh that state.", "The rest of the states lies in shells that aren't named, such as most elements' outer s, or in no orbital, as between the atoms. Most metals' empty p shells aren't projected on, so their neighbours' counts and shares take in part of that weight.", "These states are calculated without spin–orbit coupling, which would split Ta 5d.", "The remaining notes are on the crystal's structure and ground state.", "In our tests on ten oxides and oxychlorides of divalent Cu, the gap in r²SCAN with a U missed measured ones by 0.4 eV on average, and was from 1.0 too narrow to 0.4 too wide.", "r²SCAN+U can choose the wrong magnetic order, or give one to a crystal that really has none."], "caution": "The crystal's structure or ground state is in some doubt; see the notes after the results.", "values": {"filled_shells": {"Cu 3d": {"electrons_per_atom": 9.1, "centre_eV": -2.99, "lower_mark_eV": -5.2, "upper_mark_eV": -1.1}, "Ta 5d": {"electrons_per_atom": 2.3, "centre_eV": -3.65, "lower_mark_eV": -5.6, "upper_mark_eV": -1.2}, "O 2p": {"electrons_per_atom": 4.9, "centre_eV": -2.46, "lower_mark_eV": -5.2, "upper_mark_eV": -0.5}, "F 2p": {"electrons_per_atom": 5.6, "centre_eV": -3.65, "lower_mark_eV": -5.4, "upper_mark_eV": -1.6}}, "shares_within_0.3_eV_of_the_valence_band_top_percent": {"O 2p": 72, "Cu 3d": 18, "F 2p": 5, "Ta 5d": 2, "the rest": 3}, "shares_within_0.3_eV_of_the_conduction_band_bottom_percent": {"Cu 3d": 67, "O 2p": 17, "Ta 5d": 6, "F 2p": 4, "the rest": 6}, "shares_of_the_highest_filled_state_percent": {"O 2p": 71, "Cu 3d": 19, "F 2p": 5, "Ta 5d": 2, "the rest": 3}, "shares_of_the_lowest_empty_state_percent": {"Cu 3d": 69, "O 2p": 12, "Ta 5d": 7, "F 2p": 4, "the rest": 8}}, "structure": {"cell": {"a": 3.783, "b": 6.595, "c": 6.593, "alpha": 67.03, "beta": 86.93, "gamma": 81.8}, "sites": [["Cu", "2i", 0.2134, 0.3567, 0.1915], ["Ta", "2i", 0.2361, 0.1615, 0.781], ["O", "2i", 0.1802, 0.3946, 0.8878], ["O", "2i", 0.2238, 0.3073, 0.4896], ["O", "2i", 0.2515, 0.9185, 0.1439], ["F", "2i", 0.3284, 0.8511, 0.7598]], "relaxed_in": "r²SCAN+U (U = 3 eV on Cu)", "starting_structure": "a calculated one from the Open Quantum Materials Database"}, "ground_state": {"method": "r²SCAN+U", "program": "our DFT code", "energy_above_hull_meV_per_atom": 36, "magnetic_order": "antiferromagnetic"}, "notes_on_the_results": {"notes": ["The remaining notes are on the crystal's structure and ground state.", "The electrons with a U may settle in several states, and this is the lowest that a search found in this cell."]}, "run_times": {"this_property": ["Our DFT code, r²SCAN+U single point with density of states (24 atoms, 84 k-points, 675-point k-mesh for the density of states, spin-polarised): 2.0 min on 16 vCPUs (AMD EPYC)."]}}